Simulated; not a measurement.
{"formula": "Ag5Au6Ge", "space_group": "Immm", "property": "plasma frequency and Fermi velocity", "method": {"name": "r²SCAN", "program": "The DFT code and BoltzTraP2 26.3.1", "known_error": "In our tests on 28 metals, its plasma frequencies missed the measured ones by 13% in the median and were mostly too high, most of all in the magnets Fe and FeSn, at 1.7 and 2.6 times the measured."}, "notes": ["BoltzTraP2 interpolated the bands from 3194 irreducible k-points. The sums over the Fermi surface are at 300 K, without spin–orbit coupling. The plasma frequency is Drude's, unscreened. All electrons are taken to have one mean free path λ, which isn't calculated. Correlations that make electrons heavier are left out."], "structure": {"cell": {"a": 4.152, "b": 8.13, "c": 12.395}, "sites": [["Ag", "2a", 0, 0, 0], ["Ag", "4i", 0, 0, 0.3281], ["Ag", "4j", 0.5, 0, 0.1629], ["Au", "4h", 0, 0.2436, 0.5], ["Au", "8l", 0, 0.2527, 0.1661], ["Ge", "2d", 0.5, 0, 0.5]], "relaxed_in": "r²SCAN", "starting_structure": "a calculated one from the Alexandria database"}, "values": {"plasma_frequency_eV": 5.97, "rms_fermi_velocity_1e5_m_per_s": 9.03, "resistivity_times_mean_free_path_1e-16_ohm_m2": 13.0, "lowest_plasma_frequency_eV": 5.77, "highest_plasma_frequency_eV": 6.12, "resistivity_times_mean_free_path_along_best_axis_1e-16_ohm_m2": 12.3, "resistivity_times_mean_free_path_along_worst_axis_1e-16_ohm_m2": 14.1}, "ground_state": {"method": "r²SCAN", "program": "dft", "energy_above_hull_meV_per_atom": 56, "magnetic_order": "none"}, "notes_on_the_results": {"notes": ["The plasma frequency is 6.12 eV along a, 6.02 along b and 5.77 along c, with a root mean square of 5.97. On their own k-mesh, these sums have 0.29 states per eV and atom at the Fermi level.", "The resistivity times λ is 12.3 × 10⁻¹⁶ Ω m² along a, 12.8 along b and 14.1 along c, with a harmonic mean of 13.0."]}, "run_times": {"this_property": ["r²SCAN single point with band energies, 14 runs (12 atoms, 288 k-points): from 13 s (bands at 76 k-points) to 46 s (bands at 575 k-points) on 16 vCPUs (AMD EPYC), summing to 7.5 min.", "BoltzTraP2, band interpolation and Boltzmann transport, 4 runs (12 atoms, 7 bands): from 15 s (457 irreducible k-points) to 22 s (1,151 irreducible k-points) on 4 vCPUs (Intel Xeon), summing to 74 s.", "BoltzTraP2, band interpolation and Boltzmann transport (12 atoms, 7 bands, 3,194 irreducible k-points): 78 s on 32 vCPUs (AMD EPYC).", "Together these used 2.8 vCPU-hours."]}}